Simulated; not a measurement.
{"formula": "ScHf2Ir4Zn", "space_group": "R-3m", "property": "electric field gradients and quadrupole couplings", "method": {"name": "r²SCAN", "program": "dft", "known_error": "These runs use the DFT code's usual PAW data, as the ground state did."}, "notes": ["The gradients are for atoms at rest. Vzz is the tensor's principal value of largest size. A coupling is the size of eQVzz/h, for the isotope's tabulated quadrupole moment Q (Stone, IAEA, INDC(NDS)-0833, 2021). A site's number counts its element's sites in the structure's order.", "Spin–orbit coupling is left out, which can move the gradients at and beside Hf and Ir. In our tests it moved some heavy elements' by next to nothing, and Bi's in Bi₂Se₃ by over half.", "The gradients are those of the magnetic state, whose order, uneven filling of the orbitals or slight distortion can give a site a gradient or an asymmetry that the structure's symmetry forbids. Where it makes a site's atoms differ, the largest is given. An NQR line leaves out the hyperfine field of that order, which would split it."], "caution": "Some of these results are doubtful; see the notes after them.", "structure": {"cell": {"a": 4.511, "c": 22.159}, "sites": [["Sc", "3a", 0, 0, 0], ["Hf", "6c", 0, 0, 0.2459], ["Ir", "6c", 0, 0, 0.1236], ["Ir", "6c", 0, 0, 0.3743], ["Zn", "3b", 0, 0, 0.5]], "relaxed_in": "r²SCAN", "starting_structure": "a calculated one from the Alexandria database"}, "values": {"sites": {"Sc": {"Vzz_1e21_V_per_m2": -0.2, "asymmetry": 0.0, "isotope": "45Sc", "quadrupole_coupling_size_MHz": 1.07, "highest_NQR_line_MHz": 0.23}, "Hf": {"Vzz_1e21_V_per_m2": 1.63, "asymmetry": 0.0, "isotope": "177Hf", "quadrupole_coupling_size_MHz": 133, "highest_NQR_line_MHz": 28.4}, "Ir1": {"Vzz_1e21_V_per_m2": 5.97, "asymmetry": 0.0, "Vzz_axis": "along c (along its bonds to Hf and Sc)", "isotope": "191Ir", "quadrupole_coupling_size_MHz": 118, "highest_NQR_line_MHz": 58.9}, "Ir2": {"Vzz_1e21_V_per_m2": -3.59, "asymmetry": 0.0, "Vzz_axis": "along c (along its bonds to Hf and Zn)", "isotope": "191Ir", "quadrupole_coupling_size_MHz": 70.8, "highest_NQR_line_MHz": 35.4}, "Zn": {"Vzz_1e21_V_per_m2": 0.16, "asymmetry": 0.0, "isotope": "67Zn", "quadrupole_coupling_size_MHz": 0.462, "highest_NQR_line_MHz": 0.138}}}, "ground_state": {"method": "r²SCAN", "program": "dft", "energy_above_hull_meV_per_atom": 28, "magnetic_order": "ferromagnetic", "kind_of_order_is_decided_in_this_method": false}, "notes_on_the_results": {"notes": ["By Löwdin's projections in the DFT code, Ir1's d orbitals hold 8.13 electrons, and dxy + dx²−y² − (dxz + dyz)/2 − dz² is +0.04, with z along the axis of Vzz; Ir2's d orbitals hold 8.07 electrons, and dxy + dx²−y² − (dxz + dyz)/2 − dz² is −0.03, with z along the axis of Vzz. These counts move charge from anions to cations, so they compare only between sites with like neighbours, and to about 0.03 electron. A positive imbalance makes Vzz more positive, but uneven p orbitals, which aren't counted, often outweigh it.", "The gradient at Ir1 and Ir2 is less sure than the known error says.", "At Sc, Hf and Zn, a coarser mesh of k-points may change the gradient by up to a quarter, or by 0.04 × 10²¹ V/m² where it is small.", "The remaining notes are on the crystal's structure and ground state.", "The magnetic order is undecided, since the lowest states are too close to rank with confidence. DFT often gives a metal weak moments that the real one lacks, so this one's may not be real.", "Spin–orbit coupling takes the ground state's density of states at the Fermi level from 0.44 to 0.56 per eV per atom."]}, "run_times": {"this_property": ["r²SCAN single point with electric field gradients (8 atoms, 2,916 k-points, spin-polarised): 2.2 min on 16 vCPUs (Intel Xeon).", "r²SCAN single point with electric field gradients on a coarser k-mesh as a check (8 atoms, 1,372 k-points, spin-polarised): 2.1 min on 4 vCPUs (Intel Xeon).", "r²SCAN single point (8 atoms, 864 k-points, spin-polarised): 30 s on 16 vCPUs (AMD EPYC).", "Together these used 52 vCPU-minutes."]}}